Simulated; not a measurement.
{"material": "amorphous SiO₂/largely crystalline HfO₂ with an oxide layer of 75% Ag and 25% Mg", "family": "dipole layers between amorphous silica and largely crystalline hafnia", "design": {"dopant": "Mg", "codopant": "Ag", "share": 75}, "added_cations_1e14_per_cm2": {"Ag": 5.44, "Mg": 1.81}, "method": "Learned potentials made this structure. NEP89 quenched the two films, and PET-MAD relaxed them, and then, with every mass set to 25 u, melted the middle of the stack at 5000 K, held it at 3200 K for 4.5 ps, cooled it to 1400 K in 9 ps and then to 100 K, and relaxed it. r²SCAN at 500 eV (PAW, Γ point, dipole correction) then relaxed it for up to 12 steps, towards 0.12 eV/Å. Atoms tagged 0 stayed where the potentials put them, and those tagged 2 moved as one body. The undoped stacks' and crystalline oxides' values were calculated beforehand in the DFT code, with the same PAW files. A threshold shift is the vacuum step of a blank, which is the same stack with a layer of HfO₂, less this stack's.", "check_against_measurements": "This method missed its check: for six elements, differences between mean shifts were 0.32 V off, where 0.25 was allowed and predicting no change gives 0.44. That supports a large change's direction, and not its size. The other quantities are unchecked. No measured shift was compared for Ag.", "limits": "There is no silicon channel, gate metal or fixed charge, and the layer was put at the interface by hand. The potentials have no explicit long-range electrostatics. PET-MAD's energies favour large dipoles more than r²SCAN's do, so it probably exaggerates differences between layers. The slab's free faces can set its gap. The melt's height is fixed by an assumed volume for each oxide, which the added thickness mostly repeats.", "note": "This is one small glass. Its step scatters from glass to glass by 0.6 to 1.2 V, depending on the layer, so only the mean of many is a prediction. A state's shares are as the DFT code divides it among the atoms, and another division would give other shares.", "zero_of_the_shifts": "The blank only adds HfO₂ to HfO₂, which should shift nothing, yet its vacuum step lies 0.26 ± 0.05 V from that of the stack with no layer, for an unknown cause. So the zero of these shifts is unsure by about that much, and those from the blank were mostly more negative than the measured ones.", "threshold_shift_of_all_cells_V": {"mean": -0.831, "standard_error": 0.078, "cells": 123, "mean_from_the_stack_with_no_layer": -0.569}, "r2SCAN": {"vacuum_step_hafnia_less_silica_eV": -1.017, "slab_gap_eV": 2.117, "highest_filled_state_shares": {"Si": 0.0, "O": 0.39, "Hf": 0.04, "Ag": 0.56, "Mg": 0.0}, "lowest_empty_state_shares": {"Si": 0.01, "O": 0.41, "Hf": 0.09, "Ag": 0.47, "Mg": 0.01}, "threshold_shift_V": -0.143, "largest_force_left_eV_per_angstrom": 0.117, "dopants": {"Ag": {"effective_coordination_number": 3.44, "oxygen_bond_angstrom": 2.329, "share_of_its_oxygens_on_Si": 0.44, "share_of_its_oxygens_on_Hf": 0.88}, "Mg": {"effective_coordination_number": 4.51, "oxygen_bond_angstrom": 2.075, "share_of_its_oxygens_on_Si": 0.3, "share_of_its_oxygens_on_Hf": 0.9}}, "Si_O_Si_bridges": 40, "oxygens_on_one_Si": 16, "O_O_bonds": 0}, "structure_from_the_learned_potentials": {"cell_angstrom": [10.5, 10.5, 29.0], "elements": "Si Si O O Si O Si O Si Si O O O O O O Si O O Si O O Si O O O O O Si O O O O Si O O Si Si O O Si O Si Si O O Si Si O O O O O O Si O O O O O O O Si O O Si O Si Si O O Si O O O O O O Hf O Hf O O O Hf O O O O O O O Hf O O Hf O O O Hf O Hf Hf Hf Hf O Hf O Hf Hf O Hf O O O O O Hf O O Hf Hf O O Hf Hf O O O O O O O O O Hf Hf O O O Hf O Hf Hf O O Ag Ag O Ag Ag Ag Ag Mg O O Mg", "tags": "0101000011100001110111100100111111100110000111000101011000111001111011102221111221112111112212221111212212212112212121122121211112111222112111121111111111111", "positions_angstrom": [[4.026, 0.804, 6.252], [7.675, 4.929, 11.107], [7.85, 9.579, 5.406], [7.468, 6.177, 10.054], [6.425, 9.243, 6.164], [7.815, 1.216, 8.62], [9.622, 6.257, 6.081], [5.628, 2.714, 8.899], [3.785, 8.724, 10.148], [2.281, 2.603, 10.855], [1.06, 5.898, 11.671], [0.784, 2.546, 5.561], [5.471, 4.987, 5.612], [0.204, 5.222, 5.381], [9.85, 6.064, 7.7], [5.036, 7.775, 9.403], [6.927, 2.145, 9.728], [2.572, 9.652, 9.438], [6.724, 6.075, 7.673], [6.089, 6.461, 9.188], [10.256, 4.471, 9.761], [3.347, 3.585, 10.165], [0.143, 4.612, 11.321], [9.876, 7.841, 5.734], [8.093, 5.905, 5.572], [4.517, 9.664, 11.249], [2.8, 4.302, 5.5], [1.184, 4.244, 7.574], [9.298, 8.695, 11.056], [6.386, 1.36, 11.053], [1.61, 6.259, 9.147], [1.763, 1.662, 9.673], [8.157, 9.341, 16.405], [4.583, 3.935, 9.185], [5.233, 5.232, 9.859], [3.598, 0.368, 7.786], [8.024, 10.09, 8.529], [1.396, 7.055, 10.549], [8.336, 7.755, 11.912], [4.524, 2.376, 6.096], [1.084, 0.961, 5.864], [5.212, 10.276, 5.78], [9.383, 9.387, 5.976], [0.036, 9.241, 13.543], [9.737, 10.29, 14.506], [2.989, 4.185, 13.489], [1.238, 4.073, 5.962], [2.177, 0.593, 8.574], [4.113, 4.438, 7.753], [6.887, 5.255, 12.478], [6.049, 7.687, 5.765], [2.826, 7.664, 10.94], [2.629, 0.649, 5.384], [8.362, 9.485, 9.979], [9.627, 9.946, 16.072], [6.734, 9.429, 7.766], [9.28, 9.691, 7.581], [1.032, 0.646, 7.452], [7.65, 3.49, 10.329], [1.007, 3.274, 11.611], [0.044, 7.909, 10.324], [10.432, 10.447, 5.283], [4.257, 4.004, 6.196], [10.108, 9.712, 12.037], [9.172, 4.91, 11.95], [9.436, 5.727, 16.582], [0.286, 6.418, 17.2], [0.467, 5.274, 8.594], [2.831, 2.605, 13.608], [8.228, 6.655, 17.065], [3.061, 1.811, 12.052], [6.55, 6.152, 6.079], [5.603, 9.79, 22.905], [8.069, 8.37, 21.563], [3.053, 9.913, 23.018], [9.897, 0.873, 16.833], [7.003, 9.917, 19.332], [4.372, 10.442, 18.758], [2.853, 1.343, 18.717], [0.076, 9.941, 23.061], [9.905, 1.367, 22.709], [4.218, 9.39, 15.584], [0.364, 8.254, 21.013], [5.543, 4.474, 17.508], [9.672, 4.704, 22.576], [9.454, 4.322, 17.492], [9.303, 5.367, 15.01], [4.051, 6.431, 19.017], [1.609, 2.046, 14.402], [7.402, 6.794, 19.611], [3.164, 6.571, 22.946], [8.093, 4.518, 21.392], [4.587, 0.795, 15.656], [0.668, 3.03, 22.855], [8.538, 6.396, 23.036], [6.824, 9.975, 21.336], [5.896, 8.26, 17.43], [2.693, 8.365, 17.672], [5.522, 4.833, 20.88], [0.863, 4.532, 18.359], [5.632, 1.314, 21.1], [5.1, 0.647, 12.372], [4.308, 8.253, 22.457], [1.998, 3.026, 21.329], [8.354, 6.584, 13.532], [2.82, 8.28, 21.043], [1.709, 9.976, 21.412], [6.846, 7.238, 14.534], [4.36, 1.067, 22.709], [9.842, 0.864, 18.907], [1.356, 6.396, 19.338], [9.73, 8.046, 22.613], [0.478, 6.456, 22.918], [5.357, 8.416, 20.721], [2.898, 4.818, 21.102], [2.82, 6.758, 15.069], [5.885, 1.757, 23.717], [4.424, 4.532, 19.151], [1.618, 9.29, 13.861], [8.755, 2.976, 23.418], [7.034, 6.345, 21.519], [7.763, 8.226, 18.228], [8.143, 0.886, 21.988], [0.368, 4.572, 20.906], [4.427, 4.954, 22.611], [2.409, 8.507, 15.54], [0.223, 1.196, 20.942], [2.925, 1.298, 16.749], [0.733, 2.2, 18.458], [3.584, 3.031, 22.78], [1.543, 10.177, 19.304], [2.534, 3.456, 19.254], [4.649, 2.438, 18.988], [5.656, 6.783, 22.893], [2.838, 1.162, 21.188], [1.791, 6.48, 21.348], [6.154, 1.185, 18.758], [1.652, 4.051, 16.692], [6.116, 4.309, 23.397], [8.104, 1.848, 19.059], [0.851, 8.17, 18.428], [5.901, 10.461, 14.005], [4.457, 8.338, 18.762], [6.945, 2.824, 22.478], [6.154, 1.242, 16.754], [9.993, 7.748, 13.915], [7.541, 3.109, 16.613], [3.615, 4.954, 16.077], [4.32, 1.949, 14.032], [6.17, 5.803, 15.979], [1.132, 5.441, 14.33], [4.874, 5.046, 13.138], [7.656, 4.476, 19.014], [6.383, 8.913, 15.355], [9.566, 9.242, 18.749], [0.451, 8.997, 16.484], [1.082, 2.162, 16.248]]}, "structure_after_r2SCAN": {"cell_angstrom": [10.5, 10.5, 29.0], "elements": "Si Si O O Si O Si O Si Si O O O O O O Si O O Si O O Si O O O O O Si O O O O Si O O Si Si O O Si O Si Si O O Si Si O O O O O O Si O O O O O O O Si O O Si O Si Si O O Si O O O O O O Hf O Hf O O O Hf O O O O O O O Hf O O Hf O O O Hf O Hf Hf Hf Hf O Hf O Hf Hf O Hf O O O O O Hf O O Hf Hf O O Hf Hf O O O O O O O O O Hf Hf O O O Hf O Hf Hf O O Ag Ag O Ag Ag Ag Ag Mg O O Mg", "tags": "0101000011100001110111100100111111100110000111000101011000111001111011102221111221112111112212221111212212212112212121122121211112111222112111121111111111111", "positions_angstrom": [[4.026, 0.804, 6.252], [7.698, 4.93, 11.1], [7.85, 9.579, 5.406], [7.479, 6.188, 10.06], [6.425, 9.243, 6.164], [7.815, 1.216, 8.62], [9.622, 6.257, 6.081], [5.628, 2.714, 8.899], [3.792, 8.72, 10.138], [2.306, 2.588, 10.867], [1.102, 5.873, 11.65], [0.784, 2.546, 5.561], [5.471, 4.987, 5.612], [0.204, 5.222, 5.381], [9.85, 6.064, 7.7], [5.041, 7.769, 9.387], [6.937, 2.154, 9.718], [2.572, 9.647, 9.43], [6.724, 6.075, 7.673], [6.098, 6.46, 9.19], [10.28, 4.455, 9.762], [3.364, 3.578, 10.178], [0.178, 4.593, 11.319], [9.876, 7.841, 5.734], [8.093, 5.905, 5.572], [4.547, 9.655, 11.224], [2.8, 4.302, 5.5], [1.184, 4.244, 7.574], [9.335, 8.7, 11.065], [6.408, 1.367, 11.044], [1.619, 6.258, 9.132], [1.783, 1.665, 9.671], [8.328, 9.267, 16.406], [4.586, 3.936, 9.187], [5.247, 5.229, 9.855], [3.598, 0.368, 7.786], [8.024, 10.09, 8.529], [1.412, 7.044, 10.54], [8.371, 7.775, 11.942], [4.524, 2.376, 6.096], [1.084, 0.961, 5.864], [5.212, 10.276, 5.78], [9.383, 9.387, 5.976], [0.18, 9.2, 13.518], [9.888, 10.225, 14.51], [3.055, 4.113, 13.466], [1.238, 4.073, 5.962], [2.177, 0.593, 8.574], [4.113, 4.438, 7.753], [6.933, 5.232, 12.483], [6.049, 7.687, 5.765], [2.834, 7.665, 10.934], [2.629, 0.649, 5.384], [8.395, 9.495, 9.982], [9.802, 9.865, 16.074], [6.734, 9.429, 7.766], [9.28, 9.691, 7.581], [1.032, 0.646, 7.452], [7.668, 3.5, 10.308], [1.027, 3.251, 11.621], [0.046, 7.876, 10.317], [10.432, 10.447, 5.283], [4.257, 4.004, 6.196], [10.202, 9.692, 12.029], [9.206, 4.91, 11.937], [9.645, 5.666, 16.559], [0.506, 6.337, 17.177], [0.467, 5.274, 8.594], [2.893, 2.533, 13.6], [8.447, 6.591, 17.063], [3.093, 1.767, 12.039], [6.55, 6.152, 6.079], [5.822, 9.714, 22.906], [8.288, 8.294, 21.564], [3.273, 9.837, 23.02], [10.076, 0.781, 16.85], [7.199, 9.839, 19.33], [4.553, 10.365, 18.784], [3.041, 1.275, 18.701], [0.296, 9.865, 23.063], [10.124, 1.291, 22.71], [4.401, 9.352, 15.595], [0.582, 8.169, 21.023], [5.825, 4.425, 17.596], [9.891, 4.628, 22.577], [9.673, 4.242, 17.442], [9.484, 5.329, 14.982], [4.223, 6.353, 19.039], [1.681, 1.975, 14.408], [7.643, 6.706, 19.612], [3.384, 6.495, 22.947], [8.312, 4.442, 21.393], [4.778, 0.752, 15.637], [0.888, 2.954, 22.856], [8.757, 6.32, 23.038], [7.044, 9.899, 21.337], [6.077, 8.164, 17.452], [2.879, 8.295, 17.655], [5.737, 4.757, 20.883], [1.067, 4.469, 18.357], [5.852, 1.238, 21.101], [5.16, 0.613, 12.36], [4.527, 8.177, 22.458], [2.217, 2.95, 21.331], [8.484, 6.541, 13.517], [3.04, 8.204, 21.044], [1.929, 9.9, 21.413], [7.001, 7.157, 14.575], [4.579, 0.991, 22.71], [10.049, 0.772, 18.918], [1.539, 6.328, 19.339], [9.949, 7.97, 22.615], [0.697, 6.38, 22.919], [5.574, 8.328, 20.722], [3.118, 4.742, 21.103], [3.033, 6.734, 15.019], [6.105, 1.681, 23.718], [4.637, 4.462, 19.159], [1.765, 9.245, 13.842], [8.975, 2.9, 23.419], [7.253, 6.269, 21.52], [7.955, 8.142, 18.235], [8.363, 0.81, 21.989], [0.585, 4.496, 20.909], [4.647, 4.878, 22.612], [2.588, 8.46, 15.514], [0.434, 1.134, 20.944], [3.113, 1.225, 16.734], [0.931, 2.108, 18.45], [3.803, 2.955, 22.781], [1.724, 10.101, 19.307], [2.718, 3.379, 19.266], [4.832, 2.361, 18.975], [5.876, 6.707, 22.894], [3.057, 1.086, 21.189], [2.011, 6.404, 21.349], [6.346, 1.111, 18.767], [1.897, 3.964, 16.726], [6.335, 4.233, 23.398], [8.302, 1.763, 19.073], [1.048, 8.088, 18.416], [6.024, 10.436, 13.967], [4.635, 8.262, 18.768], [7.164, 2.748, 22.479], [6.34, 1.164, 16.758], [10.136, 7.698, 13.852], [7.782, 3.02, 16.559], [3.784, 4.856, 16.004], [4.38, 1.874, 14.014], [6.352, 5.703, 16.014], [1.278, 5.445, 14.304], [4.954, 4.989, 13.202], [7.893, 4.353, 19.007], [6.534, 8.847, 15.369], [9.758, 9.157, 18.748], [0.621, 8.91, 16.468], [1.243, 2.094, 16.267]]}, "run_times": ["melt and quench of 2 cells with the learned potential PET-MAD, 64 runs (157 atoms): 2,581 to 6,597 s each on 4 vCPUs (AMD EPYC, Intel Xeon).", "r²SCAN relaxation, 125 runs (157 atoms): 120 to 1,118 s each on 16 vCPUs (AMD EPYC, Intel Xeon).", "HSE06 single point, 4 runs (157 atoms): 373 to 488 s each on 16 vCPUs (AMD EPYC)."]}